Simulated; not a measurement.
{"formula": "Y2Pd9Zn", "space_group": "P4/mmm", "property": "plasma frequency and Fermi velocity", "method": {"name": "r²SCAN", "program": "The DFT code and BoltzTraP2 26.3.1", "known_error": "In our tests on 28 metals, its plasma frequencies missed the measured ones by 13% in the median and were mostly too high, most of all in the magnets Fe and FeSn, at 1.7 and 2.6 times the measured."}, "notes": ["BoltzTraP2 interpolated the bands from 1734 irreducible k-points. The sums over the Fermi surface are at 300 K, without spin–orbit coupling. The plasma frequency is Drude's, unscreened. All electrons are taken to have one mean free path λ, which isn't calculated. Correlations that make electrons heavier are left out."], "structure": {"cell": {"a": 4.064, "c": 11.856}, "sites": [["Y", "2g", 0, 0, 0.3241], ["Pd", "1c", 0.5, 0.5, 0], ["Pd", "2e", 0, 0.5, 0.5], ["Pd", "2h", 0.5, 0.5, 0.3279], ["Pd", "4i", 0, 0.5, 0.1516], ["Zn", "1a", 0, 0, 0]], "relaxed_in": "r²SCAN", "starting_structure": "a calculated one from the Alexandria database"}, "values": {"plasma_frequency_eV": 3.43, "rms_fermi_velocity_1e5_m_per_s": 3.01, "resistivity_times_mean_free_path_1e-16_ohm_m2": 15.7, "lowest_plasma_frequency_eV": 2.59, "highest_plasma_frequency_eV": 3.79, "resistivity_times_mean_free_path_along_best_axis_1e-16_ohm_m2": 13.8, "resistivity_times_mean_free_path_along_worst_axis_1e-16_ohm_m2": 21.6}, "ground_state": {"method": "r²SCAN", "program": "dft", "energy_above_hull_meV_per_atom": 27, "magnetic_order": "none"}, "notes_on_the_results": {"notes": ["The plasma frequency is 3.79 eV in the ab plane and 2.59 along c, with a root mean square of 3.43. On their own k-mesh, these sums have 0.81 states per eV and atom at the Fermi level.", "The resistivity times λ is 13.8 × 10⁻¹⁶ Ω m² in the ab plane and 21.6 along c, with a harmonic mean of 15.7."]}, "run_times": {"this_property": ["r²SCAN single point with band energies (12 atoms, 256 k-points, bands at 50 k-points): 32 s on 4 vCPUs (Intel Xeon).", "r²SCAN single point with band energies, 10 runs (12 atoms, 256 k-points): from 11 s (bands at 270 k-points) to 47 s (bands at 578 k-points) on 16 vCPUs, summing to 4.4 min.", "BoltzTraP2, band interpolation and Boltzmann transport, 5 runs (12 atoms, 9 bands): from 7 s (50 irreducible k-points) to 33 s (1,734 irreducible k-points) on 4 vCPUs (AMD EPYC), summing to 63 s.", "Together these used 77 vCPU-minutes."]}}